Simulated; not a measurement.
{"formula": "TcRh6Sn", "space_group": "P4/mmm", "property": "Mössbauer parameters", "of": {"nucleus": "119Sn"}, "method": {"name": "r²SCAN", "program": "dft", "known_error": "In our tests its isomer shifts missed 27 measured ones by 0.12 mm/s on average, and its splittings were typically a quarter off, and too large for tin(II)."}, "notes": ["The parameters are for atoms at rest. Velocities are for the γ ray of 23.87 keV. The splitting has the sign of eQVzz, for the excited level's tabulated quadrupole moment Q of −132 mb (Stone, IAEA, INDC(NDS)-0833, 2021).", "The isomer shift is against CaSnO₃ or SnO₂, from the density at the nucleus by a straight line that is fitted to the measured shifts of 27 sites. How well it ranks similar crystals hasn't been tested.", "Spin–orbit coupling is left out, which can move the gradients at and beside Sn. In our tests it moved some heavy elements' by next to nothing, and Bi's in Bi₂Se₃ by over half."], "values": {"sites": {"Sn": {"isomer_shift_mm_per_s": 1.41, "quadrupole_splitting_mm_per_s": -0.22, "Vzz_1e21_V_per_m2": 2.66, "asymmetry": 0, "Vzz_axis": "along c"}}}, "structure": {"cell": {"a": 3.852, "c": 7.775}, "sites": [["Tc", "1a", 0, 0, 0], ["Rh", "1c", 0.5, 0.5, 0], ["Rh", "1d", 0.5, 0.5, 0.5], ["Rh", "4i", 0, 0.5, 0.2357], ["Sn", "1b", 0, 0, 0.5]], "relaxed_in": "r²SCAN", "starting_structure": "a guess, made by putting other elements into another crystal's structure, and relaxing or resizing it with learned potentials"}, "ground_state": {"method": "r²SCAN", "program": "dft", "energy_above_hull_meV_per_atom": 0, "magnetic_order": "none"}, "notes_on_the_results": {"notes": ["By Löwdin's projections, Sn's valence shell holds 1.34 s and 2.69 p electrons, of which the p orbital along the axis of Vzz holds 0.92 electrons, and the two across it 0.89 each on average. These counts move charge from anions to cations, so they compare only between sites with like neighbours, and to about 0.03 electron. In our tests an imbalance of under 0.2 electron followed the gradient poorly. In a few test crystals an s electron was worth about +3.6 mm/s of shift, and a p electron −0.4."]}, "run_times": {"this_property": ["r²SCAN single point with electric field gradients (8 atoms, 3,388 k-points): 29 s on 16 vCPUs (Intel Xeon).", "r²SCAN single point with electric field gradients (8 atoms, 1,568 k-points): 46 s on 4 vCPUs (Intel Xeon).", "r²SCAN single point (8 atoms, 784 k-points): 35 s on 4 vCPUs (Intel Xeon).", "Together these used 13 vCPU-minutes."]}}